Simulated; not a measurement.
{"formula": "YGe2", "space_group": "Cmmm", "property": "pair of antisites", "of": {"defect": "Ge and Y on each other's sites", "charge": 0}, "method": {"name": "r²SCAN supercell, relaxed in a fixed cell", "program": "dft", "known_error": "It wasn't checked against measurement; in our tests larger cells changed it by up to 0.52 eV, and may change it by more where the two atoms aren't neighbours or leave their sites."}, "notes": ["An element's sites are numbered in the order in which the structure lists them."], "caution": "The crystal's structure or ground state is in some doubt; see the notes after the results.", "values": {"energy_to_exchange_two_nearby_atoms_eV": null}, "structure": {"cell": {"a": 4.058, "b": 31.91, "c": 3.956}, "sites": [["Y", "4i", 0, 0.4298, 0], ["Y", "4j", 0, 0.3125, 0.5], ["Ge", "2a", 0, 0, 0], ["Ge", "2c", 0.5, 0, 0.5], ["Ge", "4i", 0, 0.1479, 0], ["Ge", "4i", 0, 0.2271, 0], ["Ge", "4j", 0, 0.0995, 0.5]], "relaxed_in": "r²SCAN", "starting_structure": "a calculated one from the Materials Cloud three-dimensional crystals database, as copied in the data set Massive Atomic Diversity"}, "ground_state": {"method": "r²SCAN", "program": "dft", "energy_above_hull_meV_per_atom": 75, "magnetic_order": "none"}, "notes_on_the_results": {"notes": ["Its energy isn't settled. Of the 75 atoms over 5.0 Å away, it moves 7 by more than the 0.5 Å that is allowed. The largest such move is Ge's 1.96 Å, so the supercell may be too small for it, or the crystal unstable. A pair that lies 0.01 eV above the cheapest fails a check. Of the 67 atoms over 5.3 Å away, it moves 2 by more than the 0.5 Å that is allowed. The largest such move is Y's 0.61 Å, so the supercell may be too small for it, or the crystal unstable. With both atoms back on their own sites, the supercell doesn't return to the crystal's state, but stays 0.45 eV above it. In a supercell of 108 atoms that repeats every 11.9 Å, the calculation gave 1.28 eV for the exchange of Ge5–Y1 (2.98 Å). A lone swap's energy in this crystal may be very different, so nothing here counts as a value. A learned potential (PET-OMat) gave DFT its first guess. Ge4–Y2 (3.10 Å), Ge3–Y1 (3.20 Å) and Ge4–Y2 (3.37 Å) don't count, since on relaxing one of the two atoms goes back to its own site. But the exchange of Ge4–Y2 (3.37 Å) then leaves another defect, with an atom of Ge 2.3 Å from the nearest Ge site. That takes only about 0.6 eV, on the relaxation's k-points and with no further check, so the crystal may disorder more easily than its swap suggests.", "The remaining notes are on the crystal's structure and ground state.", "Another structure of this formula, one built by analogy with a form of TmGe₂, in space group Cmcm, lies 42 meV per atom below the crystal."]}, "run_times": {"this_property": ["The learned potential PET-OMat, relaxations of a supercell with an antisite pair, 2 runs (108 atoms): 3.1 min (2 defect positions) and 3.5 min (11 defect positions) on 16 vCPUs (AMD EPYC).", "r²SCAN relaxation in a fixed cell, 7 runs (108 atoms, 15 k-points): from 5.3 min (6 steps) to 17 min (36 steps) on 16 vCPUs (AMD EPYC), summing to 78 min.", "r²SCAN single point, 5 runs: from 16 s (12 atoms, 675 k-points) to 9.0 min (108 atoms, 75 k-points) on 16 vCPUs (AMD EPYC), summing to 34 min.", "r²SCAN single point (12 atoms, 135 k-points): 17 s on 4 vCPUs (AMD EPYC).", "Together these used 32 vCPU-hours.", "Its runs, timed or not, include those on the perfect crystal."]}}